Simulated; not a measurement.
{"formula": "FeNi5Al6", "space_group": "Cmmm", "property": "electric field gradients and quadrupole couplings", "method": {"name": "r²SCAN", "program": "our DFT code", "known_error": "In our tests on 74 crystals, none a known magnet or with a U, 83 quadrupole couplings lay typically 10% from the measured ones, but small ones can be far off, and in four salts with nearly degenerate d orbitals Fe's Mössbauer splittings were mostly 1.6 to 3 times too large."}, "notes": ["The gradients are for atoms at rest. Vzz is the tensor's principal value of largest size. A coupling is the size of eQVzz/h, for the isotope's tabulated quadrupole moment Q (Stone, IAEA, INDC(NDS)-0833, 2021). A site's number counts its element's sites in the structure's order.", "The gradients are those of the magnetic state, whose order, uneven filling of the orbitals or slight distortion can give a site a gradient or an asymmetry that the structure's symmetry forbids. Where it makes a site's atoms differ, the largest is given. An NQR line leaves out the hyperfine field of that order, which would split it.", "The remaining notes are on the crystal's structure and ground state.", "r²SCAN puts the magnetic metals Cr, Fe and Co too low in energy beside many of their compounds, so one that has been made can seem unstable, most of all where that element is among its competing phases.", "r²SCAN can give a metal moments that are too large, or that the real one lacks, and can choose the wrong order."], "caution": "Some of these results are doubtful; see the notes after them.", "structure": {"cell": {"a": 4.042, "b": 12.132, "c": 5.767}, "sites": [["Fe", "2a", 0, 0, 0], ["Ni", "2d", 0, 0, 0.5], ["Ni", "4i", 0, 0.3308, 0], ["Ni", "4j", 0, 0.3306, 0.5], ["Al", "4l", 0, 0.5, 0.2491], ["Al", "8n", 0, 0.1653, 0.2496]], "relaxed_in": "r²SCAN", "starting_structure": "a calculated one from the Alexandria database"}, "values": {"sites": {"Fe": {"Vzz_1e21_V_per_m2": -0.34, "asymmetry": 0.29}, "Ni1": {"Vzz_1e21_V_per_m2": -1.31, "asymmetry": 0.13, "isotope": "61Ni", "quadrupole_coupling_size_MHz": 5.13, "highest_NQR_line_MHz": 2.57}, "Ni2": {"Vzz_1e21_V_per_m2": 0.36, "asymmetry": 0.48, "isotope": "61Ni", "quadrupole_coupling_size_MHz": 1.4, "highest_NQR_line_MHz": 0.727}, "Ni3": {"Vzz_1e21_V_per_m2": null}, "Al1": {"Vzz_1e21_V_per_m2": -0.69, "asymmetry": 0.84, "Vzz_axis": "along a", "isotope": "27Al", "quadrupole_coupling_size_MHz": 2.45, "highest_NQR_line_MHz": 0.665}, "Al2": {"Vzz_1e21_V_per_m2": -0.53, "asymmetry": 0.27, "Vzz_axis": "along its bonds to Fe and Ni", "isotope": "27Al", "quadrupole_coupling_size_MHz": 1.88, "highest_NQR_line_MHz": 0.556}}}, "ground_state": {"method": "r²SCAN", "program": "our DFT code", "energy_above_hull_meV_per_atom": 10, "magnetic_order": "ferromagnetic"}, "notes_on_the_results": {"notes": ["In 10²¹ V/m², Vzz comes out as +0.16 (asymmetry 0.60) at Ni3. That isn't given as a value, since it changes much with the k-points.", "By Löwdin's projections, Al1's p orbital along the axis of Vzz holds 0.82 electrons, and the two across it 0.81 each on average; Al2's p orbital along the axis of Vzz holds 0.83 electrons, and the two across it 0.82 each on average. These counts move charge from anions to cations, so they compare only between sites with like neighbours, and to about 0.03 electron. In our tests an imbalance of under 0.2 electron followed the gradient poorly.", "The gradient at Ni1 and Ni2 is less sure than the known error says. In our repeats of gradients over 0.3 × 10²¹ V/m² that passed our other checks, our DFT code's and VASP's sizes differed by over a quarter at 17 of 48 sites of Ni and 12 of 44 of Ir, against 4% of all others.", "At Fe, Ni1 and Ni2, a coarser mesh of k-points may change the gradient by up to a quarter, or by 0.04 × 10²¹ V/m² where it is small.", "Where the asymmetry is near 1, Vzz's sign and axis say little."]}, "run_times": {"this_property": ["Our DFT code, r²SCAN single point with electric field gradients, 2 runs (12 atoms, spin-polarised): 34 s (576 k-points) and 75 s (1,344 k-points) on 16 vCPUs (AMD EPYC).", "Our DFT code, r²SCAN single point (12 atoms, 576 k-points, spin-polarised): 35 s on 16 vCPUs (AMD EPYC).", "Together these used 38 vCPU-minutes."]}}